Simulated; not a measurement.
{"formula": "CsK3Zn2Sn2", "space_group": "Pm", "property": "Mössbauer parameters", "of": {"nucleus": "119Sn"}, "method": {"name": "r²SCAN", "program": "dft", "known_error": "In our tests its isomer shifts missed 27 measured ones by 0.12 mm/s on average, and its splittings were typically a quarter off, and too large for tin(II)."}, "notes": ["The parameters are for atoms at rest. Velocities are for the γ ray of 23.87 keV. The splitting has the sign of eQVzz, for the excited level's tabulated quadrupole moment Q of −132 mb (Stone, IAEA, INDC(NDS)-0833, 2021). A site's number counts its element's sites in the structure's order.", "The isomer shift is against CaSnO₃ or SnO₂, from the density at the nucleus by a straight line that is fitted to the measured shifts of 27 sites. How well it ranks similar crystals hasn't been tested.", "Spin–orbit coupling is left out, which can move the gradients at and beside Sn. In our tests it moved some heavy elements' by next to nothing, and Bi's in Bi₂Se₃ by over half."], "values": {"sites": {"Sn1": {"isomer_shift_mm_per_s": 1.98, "quadrupole_splitting_mm_per_s": 0.42, "Vzz_1e21_V_per_m2": -5.01, "asymmetry": 0.02, "Vzz_axis": "at 65° to its shortest bond (to Zn)"}, "Sn2": {"isomer_shift_mm_per_s": 1.99, "quadrupole_splitting_mm_per_s": 0.19, "Vzz_1e21_V_per_m2": -2.17, "asymmetry": 0.55, "Vzz_axis": "along b"}}, "mean_isomer_shift_mm_per_s": 1.99}, "structure": {"cell": {"a": 6.631, "b": 6.468, "c": 7.378, "beta": 107.6}, "sites": [["Cs", "1a", 0, 0, 0], ["K", "1a", 0.3463, 0, 0.6751], ["K", "1b", 0.0871, 0.5, 0.345], ["K", "1b", 0.7411, 0.5, 0.6715], ["Zn", "2c", 0.5523, 0.2518, 0.177], ["Sn", "1a", 0.7634, 0, 0.4371], ["Sn", "1b", 0.327, 0.5, 0.9213]], "relaxed_in": "r²SCAN", "starting_structure": "a calculated one from the Open Quantum Materials Database"}, "ground_state": {"method": "r²SCAN", "program": "dft", "energy_above_hull_meV_per_atom": 13, "magnetic_order": "none"}, "notes_on_the_results": {"notes": ["By Löwdin's projections, Sn1's valence shell holds 1.65 s and 3.91 p electrons, of which the p orbital along the axis of Vzz holds 1.33 electrons, and the two across it 1.29 each on average; Sn2's valence shell holds 1.66 s and 3.88 p electrons, of which the p orbital along the axis of Vzz holds 1.25 electrons, and the two across it 1.32 each on average. These counts move charge from anions to cations, so they compare only between sites with like neighbours, and to about 0.03 electron. In our tests an imbalance of under 0.2 electron followed the gradient poorly. In a few test crystals an s electron was worth about +3.6 mm/s of shift, and a p electron −0.4.", "The remaining notes are on the crystal's structure and ground state.", "At its size, the gap in r²SCAN is typically 20 to 40% too narrow, by our tests, and can be under half the real one."]}, "run_times": {"this_property": ["r²SCAN single point with electric field gradients (8 atoms, 150 k-points): 19 s on 4 vCPUs (AMD EPYC).", "r²SCAN single point (8 atoms, 150 k-points): 35 s on 4 vCPUs (AMD EPYC).", "Together these used 3.6 vCPU-minutes."]}}